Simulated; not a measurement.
{"material": "amorphous SiO₂/largely crystalline HfO₂ with an oxide layer of 50% Al and 50% Sn", "family": "dipole layers between amorphous silica and largely crystalline hafnia", "design": {"dopant": "Al", "codopant": "Sn", "share": 50}, "added_cations_1e14_per_cm2": {"Al": 3.63, "Sn": 3.63}, "method": "Learned potentials made this structure. NEP89 quenched the two films, and PET-MAD relaxed them, and then, with every mass set to 25 u, melted the middle of the stack at 5000 K, held it at 3200 K for 4.5 ps, cooled it to 1400 K in 9 ps and then to 100 K, and relaxed it. r²SCAN at 500 eV (PAW, Γ point, dipole correction) then relaxed it for up to 12 steps, towards 0.12 eV/Å. Atoms tagged 0 stayed where the potentials put them, and those tagged 2 moved as one body. The undoped stacks' and crystalline oxides' values were calculated beforehand in the DFT code, with the same PAW files. A threshold shift is the vacuum step of a blank, which is the same stack with a layer of HfO₂, less this stack's.", "check_against_measurements": "This method missed its check: for six elements, differences between mean shifts were 0.32 V off, where 0.25 was allowed and predicting no change gives 0.44. That supports a large change's direction, and not its size. The other quantities are unchecked. Measured with Al alone, in other stacks: +40 mV for each 10¹⁴/cm² (Suarez-Segovia et al., IEEE Electron Device Letters), and +0.12 V for 0.56 nm of its oxide (Zheng et al., IEEE Transactions on Electron Devices, 2022). No measured shift was compared for Sn.", "limits": "There is no silicon channel, gate metal or fixed charge, and the layer was put at the interface by hand. The potentials have no explicit long-range electrostatics. PET-MAD's energies favour large dipoles more than r²SCAN's do, so it probably exaggerates differences between layers. The slab's free faces can set its gap. The melt's height is fixed by an assumed volume for each oxide, which the added thickness mostly repeats.", "note": "This is one small glass. Its step scatters from glass to glass by 0.6 to 1.2 V, depending on the layer, so only the mean of many is a prediction. A state's shares are as the DFT code divides it among the atoms, and another division would give other shares.", "zero_of_the_shifts": "The blank only adds HfO₂ to HfO₂, which should shift nothing, yet its vacuum step lies 0.26 ± 0.05 V from that of the stack with no layer, for an unknown cause. So the zero of these shifts is unsure by about that much, and those from the blank were mostly more negative than the measured ones.", "threshold_shift_of_all_cells_V": {"mean": 0.034, "standard_error": 0.079, "cells": 118, "mean_from_the_stack_with_no_layer": 0.298}, "r2SCAN": {"vacuum_step_hafnia_less_silica_eV": -2.321, "slab_gap_eV": 2.647, "highest_filled_state_shares": {"O": 0.93, "Si": 0.07, "Hf": 0.0, "Al": 0.0, "Sn": 0.0}, "lowest_empty_state_shares": {"O": 0.57, "Si": 0.01, "Hf": 0.09, "Al": 0.02, "Sn": 0.32}, "threshold_shift_V": 1.553, "largest_force_left_eV_per_angstrom": 0.067, "dopants": {"Al": {"effective_coordination_number": 4.27, "oxygen_bond_angstrom": 1.814, "share_of_its_oxygens_on_Si": 0.25, "share_of_its_oxygens_on_Hf": 0.81}, "Sn": {"effective_coordination_number": 4.8, "oxygen_bond_angstrom": 2.017, "share_of_its_oxygens_on_Si": 0.32, "share_of_its_oxygens_on_Hf": 0.68}}, "Si_O_Si_bridges": 40, "oxygens_on_one_Si": 15, "O_O_bonds": 0}, "structure_from_the_learned_potentials": {"cell_angstrom": [10.5, 10.5, 29.0], "elements": "O Si Si O O Si Si O O Si O O O O O O Si Si O O O O O Si O O O O O Si O O Si Si Si O O O O O Si O Si O O Si O Si O O O O O O Si Si Si O Si O Si O O O O O Si Si Si O O O O O Hf O O O O O Hf O Hf O Hf O O O O Hf O O O O O Hf O Hf Hf O Hf O O Hf Hf O O O O Hf O O Hf O O Hf Hf O Hf Hf O Hf Hf O O O Hf O O O O Hf O Hf O O Hf Hf O O O O O O O O O O Al O O O O Sn Al Sn O O Al O Sn Sn O O Al O", "tags": "1000100101101101111100110000111110100111001011001001100111001011001001112222122121212212112222211222212112121122122112121111112121122112221111111111111111111111111111", "positions_angstrom": [[0.356, 1.088, 11.552], [0.858, 0.258, 6.629], [0.683, 7.931, 6.281], [0.767, 7.976, 7.911], [8.941, 9.276, 12.266], [5.648, 7.048, 6.536], [1.409, 3.101, 6.694], [4.716, 6.284, 12.317], [6.904, 7.275, 5.483], [1.213, 8.629, 13.911], [7.916, 7.255, 13.736], [8.52, 2.298, 8.156], [5.464, 3.796, 12.328], [4.721, 2.87, 14.597], [2.857, 6.079, 8.001], [4.295, 8.597, 10.887], [4.816, 6.521, 13.914], [5.861, 3.778, 13.945], [9.247, 6.658, 11.52], [1.84, 9.13, 10.275], [10.346, 3.455, 6.436], [1.143, 9.414, 5.747], [0.692, 10.157, 13.796], [8.281, 7.796, 12.25], [4.306, 6.373, 5.88], [8.108, 4.556, 6.935], [7.948, 8.412, 7.568], [8.141, 2.042, 5.683], [5.781, 10.051, 12.419], [8.082, 2.897, 9.633], [2.137, 1.839, 13.349], [2.494, 6.737, 10.557], [5.472, 5.156, 11.431], [8.178, 8.204, 5.947], [5.806, 9.094, 11.077], [1.36, 10.481, 8.152], [1.685, 6.778, 5.753], [3.306, 1.634, 10.139], [6.338, 9.591, 9.587], [3.406, 6.256, 14.614], [8.206, 0.493, 6.237], [6.148, 6.028, 7.684], [5.511, 9.65, 14.011], [6.993, 0.261, 7.332], [1.867, 8.575, 15.425], [2.769, 8.191, 11.181], [1.627, 2.932, 8.281], [8.802, 3.104, 6.76], [9.869, 9.483, 9.501], [5.395, 8.51, 7.265], [6.852, 3.969, 9.186], [9.074, 3.967, 10.442], [4.698, 5.319, 9.989], [9.749, 0.4, 6.751], [2.838, 5.842, 6.407], [2.48, 2.785, 9.622], [8.509, 5.511, 10.651], [7.055, 5.416, 11.33], [6.639, 9.308, 8.0], [1.596, 1.596, 6.061], [0.686, 1.192, 13.149], [2.412, 4.269, 6.121], [6.893, 7.949, 11.416], [7.927, 1.57, 10.545], [9.667, 7.594, 5.758], [8.064, 9.692, 5.242], [3.142, 5.641, 9.595], [0.899, 9.18, 9.002], [7.376, 5.182, 8.252], [8.388, 6.076, 9.126], [9.929, 2.016, 13.781], [2.399, 4.294, 10.137], [4.631, 6.642, 21.947], [4.301, 8.392, 23.758], [3.152, 10.142, 23.332], [7.11, 4.892, 23.711], [6.078, 4.868, 20.139], [9.554, 8.395, 23.755], [7.152, 10.146, 21.752], [1.761, 4.697, 16.205], [0.489, 1.392, 22.225], [8.557, 1.5, 19.743], [5.745, 4.892, 22.233], [0.821, 8.401, 20.028], [3.155, 3.142, 23.329], [1.858, 4.898, 23.708], [3.39, 3.129, 18.036], [7.158, 6.636, 21.75], [9.236, 10.141, 18.364], [7.569, 10.146, 19.664], [4.628, 3.142, 21.939], [4.627, 10.145, 21.947], [9.88, 6.646, 21.942], [1.856, 1.392, 23.698], [9.553, 4.898, 23.758], [2.307, 10.259, 19.652], [3.316, 4.897, 20.059], [8.408, 6.643, 23.335], [5.743, 1.394, 22.236], [9.551, 1.388, 23.753], [8.407, 3.143, 23.34], [8.564, 4.828, 19.756], [1.903, 3.146, 21.745], [2.15, 3.204, 19.748], [2.403, 6.551, 16.221], [7.159, 3.143, 21.753], [3.336, 1.521, 20.012], [9.879, 3.146, 21.949], [0.784, 1.302, 19.975], [8.989, 2.706, 15.343], [9.873, 10.142, 21.937], [7.112, 8.392, 23.703], [9.927, 4.91, 18.175], [1.903, 10.14, 21.744], [1.907, 6.642, 21.745], [7.413, 3.125, 19.588], [7.436, 6.599, 19.661], [4.298, 1.397, 23.757], [2.895, 10.086, 16.398], [3.155, 6.641, 23.333], [6.018, 1.259, 19.97], [9.989, 1.51, 18.105], [2.149, 6.644, 19.608], [6.724, 9.61, 17.822], [0.729, 5.073, 19.988], [8.582, 8.331, 19.936], [0.494, 4.896, 22.23], [3.332, 8.396, 19.561], [1.86, 8.394, 23.702], [0.824, 3.253, 18.281], [3.929, 8.353, 16.712], [8.406, 10.142, 23.334], [7.109, 1.397, 23.712], [9.989, 8.316, 18.413], [4.078, 0.08, 18.113], [4.3, 4.888, 23.752], [0.493, 8.396, 22.227], [5.741, 8.394, 22.233], [0.91, 6.832, 17.859], [8.764, 3.228, 17.847], [6.065, 8.477, 20.093], [1.385, 10.163, 17.83], [0.221, 7.35, 14.052], [5.939, 6.561, 18.235], [8.498, 1.058, 16.403], [4.153, 10.484, 14.552], [7.331, 3.253, 14.379], [9.378, 5.069, 15.987], [4.654, 1.701, 18.775], [5.811, 5.351, 14.481], [6.748, 9.976, 14.958], [9.02, 8.532, 16.334], [8.851, 6.649, 18.14], [9.152, 6.88, 15.188], [1.869, 3.022, 16.687], [4.735, 4.815, 18.562], [2.296, 8.342, 12.722], [5.834, 3.097, 18.256], [7.788, 9.925, 16.338], [0.271, 2.202, 16.295], [9.273, 0.162, 10.918], [5.024, 8.473, 18.335], [3.382, 6.148, 17.926], [2.758, 1.593, 15.998], [3.514, 1.698, 14.375], [5.209, 8.066, 14.123]]}, "structure_after_r2SCAN": {"cell_angstrom": [10.5, 10.5, 29.0], "elements": "O Si Si O O Si Si O O Si O O O O O O Si Si O O O O O Si O O O O O Si O O Si Si Si O O O O O Si O Si O O Si O Si O O O O O O Si Si Si O Si O Si O O O O O Si Si Si O O O O O Hf O O O O O Hf O Hf O Hf O O O O Hf O O O O O Hf O Hf Hf O Hf O O Hf Hf O O O O Hf O O Hf O O Hf Hf O Hf Hf O Hf Hf O O O Hf O O O O Hf O Hf O O Hf Hf O O O O O O O O O O Al O O O O Sn Al Sn O O Al O Sn Sn O O Al O", "tags": "1000100101101101111100110000111110100111001011001001100111001011001001112222122121212212112222211222212112121122122112121111112121122112221111111111111111111111111111", "positions_angstrom": [[0.43, 1.201, 11.433], [0.858, 0.258, 6.629], [0.683, 7.931, 6.281], [0.767, 7.976, 7.911], [9.027, 9.347, 12.256], [5.648, 7.048, 6.536], [1.409, 3.101, 6.694], [4.817, 6.401, 12.262], [6.904, 7.275, 5.483], [1.301, 8.792, 13.84], [8.011, 7.326, 13.683], [8.52, 2.298, 8.156], [5.517, 3.895, 12.288], [4.861, 2.992, 14.562], [2.857, 6.079, 8.001], [4.347, 8.668, 10.864], [4.958, 6.672, 13.844], [5.973, 3.915, 13.882], [9.309, 6.721, 11.462], [1.849, 9.135, 10.265], [10.346, 3.455, 6.436], [1.143, 9.414, 5.747], [0.776, 10.31, 13.68], [8.359, 7.87, 12.191], [4.306, 6.373, 5.88], [8.108, 4.556, 6.935], [7.948, 8.412, 7.568], [8.141, 2.042, 5.683], [5.852, 10.189, 12.337], [8.098, 2.919, 9.627], [2.261, 1.97, 13.214], [2.564, 6.762, 10.568], [5.528, 5.243, 11.379], [8.178, 8.204, 5.947], [5.854, 9.172, 11.046], [1.36, 10.481, 8.152], [1.685, 6.778, 5.753], [3.35, 1.644, 10.108], [6.368, 9.643, 9.565], [3.546, 6.46, 14.548], [8.206, 0.493, 6.237], [6.148, 6.028, 7.684], [5.616, 9.806, 13.927], [6.993, 0.261, 7.332], [1.966, 8.79, 15.346], [2.83, 8.236, 11.148], [1.627, 2.932, 8.281], [8.802, 3.104, 6.76], [9.87, 9.484, 9.506], [5.395, 8.51, 7.265], [6.852, 3.969, 9.186], [9.097, 4.001, 10.422], [4.734, 5.367, 9.959], [9.749, 0.4, 6.751], [2.838, 5.842, 6.407], [2.513, 2.792, 9.601], [8.562, 5.557, 10.612], [7.11, 5.504, 11.297], [6.639, 9.308, 8.0], [1.596, 1.596, 6.061], [0.804, 1.338, 13.018], [2.412, 4.269, 6.121], [6.956, 8.044, 11.399], [7.966, 1.603, 10.563], [9.667, 7.594, 5.758], [8.064, 9.692, 5.242], [3.169, 5.661, 9.583], [0.899, 9.18, 9.002], [7.376, 5.182, 8.252], [8.408, 6.091, 9.087], [10.073, 2.189, 13.667], [2.448, 4.305, 10.118], [4.753, 6.892, 21.814], [4.423, 8.641, 23.624], [3.275, 10.392, 23.199], [7.232, 5.142, 23.578], [6.185, 5.117, 20.003], [9.676, 8.644, 23.622], [7.275, 10.395, 21.619], [1.869, 4.896, 16.051], [0.611, 1.642, 22.092], [8.673, 1.741, 19.647], [5.868, 5.141, 22.1], [0.942, 8.639, 19.908], [3.278, 3.391, 23.196], [1.98, 5.147, 23.575], [3.498, 3.334, 17.907], [7.281, 6.886, 21.617], [9.351, 10.384, 18.249], [7.693, 10.393, 19.543], [4.751, 3.392, 21.806], [4.749, 10.394, 21.814], [10.002, 6.895, 21.809], [1.978, 1.642, 23.565], [9.675, 5.147, 23.625], [2.434, 10.491, 19.528], [3.44, 5.132, 19.936], [8.531, 6.892, 23.202], [5.866, 1.644, 22.103], [9.673, 1.638, 23.62], [8.529, 3.393, 23.207], [8.668, 5.078, 19.651], [2.025, 3.396, 21.612], [2.267, 3.435, 19.615], [2.477, 6.752, 16.096], [7.281, 3.392, 21.62], [3.462, 1.761, 19.901], [10.001, 3.396, 21.816], [0.913, 1.549, 19.842], [9.135, 2.91, 15.207], [9.995, 10.392, 21.804], [7.234, 8.642, 23.57], [10.028, 5.136, 18.079], [2.025, 10.389, 21.611], [2.03, 6.891, 21.612], [7.528, 3.364, 19.454], [7.548, 6.848, 19.526], [4.42, 1.646, 23.624], [3.007, 10.292, 16.282], [3.277, 6.891, 23.2], [6.131, 1.507, 19.83], [10.098, 1.743, 17.995], [2.263, 6.88, 19.479], [6.849, 9.852, 17.703], [0.849, 5.311, 19.87], [8.698, 8.572, 19.811], [0.616, 5.146, 22.097], [3.458, 8.62, 19.431], [1.982, 8.644, 23.569], [0.935, 3.502, 18.157], [4.051, 8.573, 16.6], [8.529, 10.391, 23.201], [7.232, 1.646, 23.579], [10.103, 8.563, 18.299], [4.193, 0.307, 18.0], [4.422, 5.138, 23.619], [0.615, 8.645, 22.094], [5.864, 8.643, 22.1], [1.01, 7.062, 17.745], [8.87, 3.459, 17.758], [6.182, 8.727, 19.962], [1.502, 10.358, 17.728], [0.341, 7.493, 14.055], [6.039, 6.81, 18.109], [8.608, 1.29, 16.294], [4.253, 10.638, 14.456], [7.464, 3.423, 14.262], [9.494, 5.26, 15.916], [4.759, 1.943, 18.639], [5.921, 5.484, 14.425], [6.855, 10.178, 14.854], [9.127, 8.767, 16.225], [8.951, 6.886, 18.009], [9.24, 7.069, 15.145], [1.983, 3.235, 16.558], [4.845, 5.054, 18.434], [2.387, 8.436, 12.692], [5.936, 3.345, 18.132], [7.906, 10.16, 16.22], [0.391, 2.406, 16.2], [9.339, 0.221, 10.89], [5.147, 8.727, 18.207], [3.473, 6.345, 17.791], [2.853, 1.788, 15.871], [3.632, 1.856, 14.254], [5.373, 8.213, 14.049]]}, "run_times": ["melt and quench of 2 cells with the learned potential PET-MAD, 64 runs (166 atoms): 2,218 to 4,771 s each on 4 vCPUs (AMD EPYC, Intel Xeon).", "r²SCAN relaxation, 128 runs (166 atoms): 93 to 1,556 s each on 16 vCPUs (AMD EPYC, Intel Xeon).", "HSE06 single point, 4 runs (166 atoms): 420 to 564 s each on 16 vCPUs (AMD EPYC)."]}